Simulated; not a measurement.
{"formula": "SrRhCu2", "space_group": "R3m", "property": "orbital make-up of the electronic states", "method": {"name": "r²SCAN, with Löwdin's projections of the states", "program": "our DFT code", "known_error": "In our tests on 61 crystals, our DFT code and VASP agreed within 0.05 eV on a centre and 1 point on a share nine times in ten, but another choice of orbitals often changes a share by 10 to 60% of itself, and typically moves a centre by 0.1 eV, or by 0.3 for an early metal's d and 0.7 for a metal's p."}, "notes": ["Our DFT code projects the states on free atoms' orbitals, made orthogonal by Löwdin's method, and our own script averages over energy, so counts and shares are approximate.", "A shell's centre is the mean energy of the middle 80% of its filled states, over all its element's atoms, and its marks are the means around their 10% and 90% points. Its count includes its share of the bonds, so a formally empty shell has one too.", "Energies are from the Fermi level, and states are counted down to −12 eV. A shell may have gaps between its marks, so its centre is a mean and needn't be a level. Weight in a distant band can pull a mark far out, and the centre too.", "Densities of states are of both spins, and are converged to about 5%, except beside narrow peaks and in dips. Those at the Fermi level are averaged over about 0.1 eV, so beside a steep edge they take in its tail.", "The rest of the states lies in shells that aren't named, such as most elements' outer s, or in no orbital, as between the atoms. Most metals' empty p shells aren't projected on, so their neighbours' counts and shares take in part of that weight.", "The empty d shell of Sr is projected on for the shares, and not for the counts.", "The d shell of Sr is wide enough to take in part of the neighbours' states, so its weight at the Fermi level can be too high."], "values": {"filled_shells": {"Rh 4d": {"electrons_per_atom": 8.8, "centre_eV": -2.03, "lower_mark_eV": -4.1, "upper_mark_eV": -0.6}, "Cu 3d": {"electrons_per_atom": 9.8, "centre_eV": -2.85, "lower_mark_eV": -4.0, "upper_mark_eV": -1.5}}, "states_at_the_fermi_level_per_eV_per_atom": 0.46, "mean_states_per_eV_per_atom_in_ranges_from_the_fermi_level": {"−1.5 to 0 eV": 1.09, "−0.3 to 0 eV": 0.51, "0 to 0.3 eV": 0.46, "0 to 1.5 eV": 0.43}, "shares_at_the_fermi_level_percent": {"Rh 4d": 42, "Cu 3d": 18, "Sr 4d": 11, "the rest": 30}, "states_at_the_fermi_level_per_eV_per_atom_of_its_element": {"Sr 4d": 0.2, "Rh 4d": 0.77, "Cu 3d": 0.16}}, "structure": {"cell": {"a": 4.26, "c": 15.482}, "sites": [["Sr", "3a", 0, 0, 0], ["Rh", "3a", 0, 0, 0.1876], ["Cu", "3a", 0, 0, 0.504], ["Cu", "3a", 0, 0, 0.814]], "relaxed_in": "r²SCAN", "starting_structure": "a calculated one from the Alexandria database"}, "ground_state": {"method": "r²SCAN", "program": "our DFT code", "energy_above_hull_meV_per_atom": 44, "magnetic_order": "none"}, "notes_on_the_results": {"notes": ["Within 1.5 eV of the Fermi level the density of states, per eV and atom and averaged over about 0.1 eV, is highest (2.48) at −1.45 eV. It stays above half of that from −1.68 to −1.07 eV, which reaches beyond those 1.5 eV. Within 1.5 eV of the Fermi level it is lowest (0.38) at +0.55 eV."]}, "run_times": {"this_property": ["Our DFT code, r²SCAN single point with density of states, 2 runs (4 atoms, 10×10×10 k-mesh, 18×18×18 k-mesh for the density of states): 54 to 60 s each on 4 vCPUs (AMD EPYC).", "Of these, the runs added for the analysis of the shells (methods run: r²SCAN) used 3.6 vCPU-minutes.", "Of these, the runs added for the analysis of the Fermi level (methods run: r²SCAN) used 4.0 vCPU-minutes.", "A calculation may also rest on runs that weren't added for it."]}}